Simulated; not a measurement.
{"formula": "Bi2Ga4O9", "space_group": "Pbam", "property": "relaxed structure and ground state", "method": {"name": "r²SCAN+D4", "program": "dft", "in_general": "The crystal is relaxed with density functional theory in a plane-wave PAW code, using r²SCAN+D4, with spin. That is r²SCAN, a meta-GGA functional, with the D4 correction for dispersion forces. DFT starts from a learned potential's guess (PET-MAD or PET-OMat) where that lies near the starting structure, and from the starting structure too where the guess goes far. A few collinear magnetic orders are tried wherever a moment survives, and the relaxation keeps the starting symmetry unless such an order lowers it. All this is at 0 K, for perfectly ordered crystals, without zero-point energy, spin–orbit coupling or a Hubbard U. D4 adds an attraction between pairs of atoms, whose strength goes by their elements, their numbers of neighbours and their estimated charges, and a term for triples. For many elements the pairs' strength can change abruptly with the number of neighbours, which put steps of up to 40 meV per atom in the energies of their measured crystals as we scaled the cells. Such steps turned up with Be, Na, Mg, K, Ca, Cr, Mn, Fe, Co, Ni, Rb, Sr, Tc, Ru, Pd, In, Sn, Cs, Ba, Eu, Re, Os, Tl and Pb, though seldom with some of them. Smaller ones, of up to about 7 meV per atom, also turned up with some of the other elements, most often Mo and W.", "caveats": ["Spin–orbit coupling, which is left out, may narrow this gap. In our tests on 266 insulators with bismuth, pooled over methods from PBE and r²SCAN to hybrids and G₀W₀, it took 0.45 eV off the gap in the median, and up to 1.7."]}, "structure": {"cell": {"a": 7.923, "b": 8.279, "c": 5.888}, "sites": [["Bi", "4g", 0.1723, 0.3311, 0], ["Ga", "4e", 0, 0, 0.2579], ["Ga", "4h", 0.1492, 0.6642, 0.5], ["O", "2d", 0, 0.5, 0.5], ["O", "4g", 0.148, 0.0693, 0], ["O", "4h", 0.1315, 0.094, 0.5], ["O", "8i", 0.131, 0.7935, 0.2426]], "relaxed_in": "r²SCAN+D4", "starting_structure": "a measured one from the Crystallography Open Database", "before_relaxation": {"space_group": "Pbam", "cell": {"a": 7.93, "b": 8.305, "c": 5.898}, "sites": [["Bi", "4g", 0.1744, 0.3284, 0], ["Ga", "4e", 0, 0, 0.2588], ["Ga", "4h", 0.1482, 0.6622, 0.5], ["O", "2d", 0, 0.5, 0.5], ["O", "4g", 0.1471, 0.0722, 0], ["O", "4h", 0.1341, 0.0935, 0.5], ["O", "8i", 0.1305, 0.7922, 0.2432]]}}, "values": {"volume_Å3_per_atom": 12.87, "density_g_per_cm3": 7.23, "formation_energy_eV_per_atom": -1.888, "band_gap_eV": 3.41, "least_direct_gap_eV": 3.43, "magnetic_order": "none"}, "measured": ["Measured at 300 K: a = 7.930 Å, b = 8.305 Å and c = 5.898 Å (Liu et al., Inorganic Chemistry, 2015; COD 4342602). The relaxed volume is 0.6% smaller. In the measured cell, the relaxed fractional coordinates put every atom within 0.03 Å of its measured place."], "notes_on_the_results": {"notes": ["Relaxed Bi₂Ga₄O₉: space group Pbam, 30 atoms in the primitive cell, 12.87 Å³ per atom, 7.23 g/cm³", "Neighbours: Bi has 6 O (4 at 2.14 to 2.43 and 2 at 2.98 Å) [4 more O at 3.53 to 3.55 Å]. Ga1 has 6 O (2 at 1.93 and 4 at 2.00 Å) [GaO₆ octahedron, angles 81 to 97°]. Ga2 has 4 O (1 at 1.80, 1 at 1.83 and 2 at 1.86 Å) [GaO₄ tetrahedron, angles 105 to 113°]. O1 has 2 Ga at 1.80 Å (180° apart). O2 has 2 Ga at 2.00 Å and 2 Bi at 2.18 and 2.43 Å. O3 has 3 Ga (1 at 1.83 and 2 at 1.93 Å). O4 has 2 Ga at 1.86 and 2.00 Å and 2 Bi at 2.14 and 2.98 Å. The shortest Ga–Ga distance is 2.85 Å, Bi–Ga 3.32 Å and Bi–Bi 3.91 Å.", "Formation energy: −1.888 eV per atom, from rhombohedral Bi (space group R-3m), α-Ga (space group Cmce) and O₂ molecules.", "Magnetism: no moments survive from a start with parallel spins.", "Band gap (r²SCAN+D4): 3.41 eV, indirect, from a point near k = (0, 0.22, 0) to the zone-boundary point k = (0, 0, 0.5). The least direct gap is 3.43 eV, at the zone-boundary point k = (0, 0, 0.5). Spin–orbit coupling, which is left out, may narrow this gap. In our tests on 266 insulators with bismuth, pooled over methods from PBE and r²SCAN to hybrids and G₀W₀, it took 0.45 eV off the gap in the median, and up to 1.7. Here k is in the reciprocal axes of the conventional cell."]}, "run_times": {"this_calculation": ["r²SCAN+D4 single point (30 atoms, 24 k-points, spin-polarised): 16 s on 4 vCPUs (AMD EPYC).", "r²SCAN+D4 single point (30 atoms, 120 k-points): 8 s on 16 vCPUs (AMD EPYC).", "r²SCAN+D4 relaxation (30 atoms, 24 k-points, 6 steps): 7 s on 16 vCPUs (AMD EPYC).", "r²SCAN+D4 single point with band energies, 2 runs (30 atoms, 24 k-points): 8 s (bands at 18 k-points) and 26 s (bands at 56 k-points) on 16 vCPUs.", "Together these used 14 vCPU-minutes."]}}